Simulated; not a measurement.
{"material": "amorphous Hf₀.₆P₀.₄O₂.₂ on GaN", "family": "amorphous insulators on GaN and silicon carbide", "design": {"channel": "GaN", "host": "Hf", "guest": "P", "share": 0.4, "nitrogen": 0}, "what": "one periodic stack of amorphous Hf₀.₆P₀.₄O₂.₂ and GaN(0001), with two interfaces", "formula": "Ga120Hf21H18N120O86P14", "method": "Quenched from the melt with the learned potential PET-MAD, and partly relaxed in r²SCAN with the channel's inner planes held. The barriers use this stack's line-up, HSE06 edges for the channel, and dielectric-dependent PBE0 edges for the vibrating glass. The channel is two mirrored halves, whose backs are capped with hydrogen and face each other across a gap.", "check_against_measurements": {"summary": "Barriers for holes were compared with 18 photoemission values from three groups, mostly of simple oxides on GaN. A change of insulator within one group's values was 0.63 eV off, against 1.03 eV for predicting no change, but among the metal oxides alone it was hardly better than predicting no change. Barriers for electrons failed the same check (1.6 eV off, no better than no change), and oxynitrides, the interface's own dipole and the other properties are unchecked.", "properties": {"barrier for holes": {"bar": "missed, with an error in a change of 0.63 eV, where 0.5 was allowed and predicting no change gives 1.03", "least_change_taken_as_resolved": "0.65 eV"}}, "failed": {"barrier for electrons": "an error in a change of 1.63 eV, against a bar of 0.50 and 1.60 for predicting no change"}}, "known_limit": "Against 12 measured cases on GaN and SiC, ten of this method's conduction edges were within about 0.8 eV, as often high as low. MgO's was about 3 eV too low, and that of an oxide of Al and Ti 1.5 eV too high. So a change in the barrier for electrons between insulators was no better than predicting none.", "caveats": ["By our own rule, a cell is partly crystallised if its cations' strongest Bragg peak is over half a perfect crystal's. Glassy ones have 0.15 to 0.4 of it, and some lie between.", "The hybrid's gaps of these glasses can miss those of real films by about 2 eV either way. Silica's is 9.9 eV against a measured 8.9 (Afanas'ev and Stesmans, 2000), and MgO's barriers on GaN are 2.3 eV for holes and 0.1 for electrons, against a measured 1.2 and 2.8 (Supardan and colleagues, 2019)."], "against_photoemission": "This very pair wasn't compared. In the check's HfO₂ on GaN, the barrier for holes is 0.31 eV above the median of 2 series of measurements (whose values span 1.3 eV). This design may miss by another amount.", "quench_ps": 13.8, "partly_crystallised": false, "strongest_bragg_peak_of_the_cations": 0.246, "barriers_ev": {"electrons": 3.107, "holes": 1.308}, "r2scan_gap_at_one_k_point_ev": 2.09, "largest_force_left_ev_angstrom": 0.073, "structure_from_learned_potential": {"lattice_angstrom": [[9.567, 5.524, 0.0], [-9.567, 5.524, 0.0], [0.0, 0.0, 46.653]], "sites_fractional": [["Ga", 0.9949, 0.4989, 0.6014], ["Ga", 0.1653, 0.8385, 0.5991], ["Ga", 0.9995, 0.005, 0.6036], ["Ga", 0.1608, 0.3348, 0.6023], ["Ga", 0.3276, 0.6694, 0.6008], ["Ga", 0.3308, 0.1684, 0.5997], ["Ga", 0.4977, 0.5041, 0.6036], ["Ga", 0.6594, 0.8295, 0.6045], ["Ga", 0.507, 0.0042, 0.5975], ["Ga", 0.6618, 0.3328, 0.5989], ["Ga", 0.8272, 0.6683, 0.6025], ["Ga", 0.8347, 0.1702, 0.5964], ["N", 0.1604, 0.6683, 0.5874], ["N", 0.3366, 0.0023, 0.5871], ["N", 0.1655, 0.1711, 0.5874], ["N", 0.3301, 0.5028, 0.5886], ["N", 0.4973, 0.8324, 0.5874], ["N", 0.4965, 0.3373, 0.588], ["N", 0.661, 0.6676, 0.5878], ["N", 0.8271, 0.9965, 0.5889], ["N", 0.6672, 0.1705, 0.5843], ["N", 0.8297, 0.5015, 0.5882], ["N", 0.9966, 0.8361, 0.5883], ["N", 0.0009, 0.3383, 0.586], ["Ga", 0.1659, 0.6665, 0.5456], ["Ga", 0.3338, 0.0003, 0.545], ["Ga", 0.1657, 0.1674, 0.546], ["Ga", 0.3332, 0.5, 0.5466], ["Ga", 0.5005, 0.8323, 0.5457], ["Ga", 0.4994, 0.3347, 0.5459], ["Ga", 0.6654, 0.6666, 0.5464], ["Ga", 0.8321, 0.9976, 0.5464], ["Ga", 0.6668, 0.1674, 0.5437], ["Ga", 0.8334, 0.5009, 0.546], ["Ga", 0.9985, 0.8337, 0.5462], ["Ga", 0.0016, 0.335, 0.5449], ["N", 0.0, 0.5, 0.532], ["N", 0.1667, 0.8333, 0.532], ["N", 0.0, 0.0, 0.532], ["N", 0.1667, 0.3333, 0.532], ["N", 0.3333, 0.6667, 0.532], ["N", 0.3333, 0.1667, 0.532], ["N", 0.5, 0.5, 0.532], ["N", 0.6667, 0.8333, 0.532], ["N", 0.5, 0.0, 0.532], ["N", 0.6667, 0.3333, 0.532], ["N", 0.8333, 0.6667, 0.532], ["N", 0.8333, 0.1667, 0.532], ["Ga", 0.0, 0.5, 0.4901], ["Ga", 0.1667, 0.8333, 0.4901], ["Ga", 0.0, 0.0, 0.4901], ["Ga", 0.1667, 0.3333, 0.4901], ["Ga", 0.3333, 0.6667, 0.4901], ["Ga", 0.3333, 0.1667, 0.4901], ["Ga", 0.5, 0.5, 0.4901], ["Ga", 0.6667, 0.8333, 0.4901], ["Ga", 0.5, 0.0, 0.4901], ["Ga", 0.6667, 0.3333, 0.4901], ["Ga", 0.8333, 0.6667, 0.4901], ["Ga", 0.8333, 0.1667, 0.4901], ["N", 0.1667, 0.6667, 0.4764], ["N", 0.3333, 1.0, 0.4764], ["N", 0.1667, 0.1667, 0.4764], ["N", 0.3333, 0.5, 0.4764], ["N", 0.5, 0.8333, 0.4764], ["N", 0.5, 0.3333, 0.4764], ["N", 0.6667, 0.6667, 0.4764], ["N", 0.8333, 1.0, 0.4764], ["N", 0.6667, 0.1667, 0.4764], ["N", 0.8333, 0.5, 0.4764], ["N", 0.0, 0.8333, 0.4764], ["N", 1.0, 0.3333, 0.4764], ["Ga", 0.1667, 0.6667, 0.4344], ["Ga", 0.3333, 1.0, 0.4344], ["Ga", 0.1667, 0.1667, 0.4344], ["Ga", 0.3333, 0.5, 0.4344], ["Ga", 0.5, 0.8333, 0.4344], ["Ga", 0.5, 0.3333, 0.4344], ["Ga", 0.6667, 0.6667, 0.4344], ["Ga", 0.8333, 1.0, 0.4344], ["Ga", 0.6667, 0.1667, 0.4344], ["Ga", 0.8333, 0.5, 0.4344], ["Ga", 0.0, 0.8333, 0.4344], ["Ga", 1.0, 0.3333, 0.4344], ["N", 0.0, 0.5, 0.4207], ["N", 0.1667, 0.8333, 0.4207], ["N", 0.0, 0.0, 0.4207], ["N", 0.1667, 0.3333, 0.4207], ["N", 0.3333, 0.6667, 0.4207], ["N", 0.3333, 0.1667, 0.4207], ["N", 0.5, 0.5, 0.4207], ["N", 0.6667, 0.8333, 0.4207], ["N", 0.5, 0.0, 0.4207], ["N", 0.6667, 0.3333, 0.4207], ["N", 0.8333, 0.6667, 0.4207], ["N", 0.8333, 0.1667, 0.4207], ["Ga", 0.0, 0.5, 0.3787], ["Ga", 0.1667, 0.8333, 0.3787], ["Ga", 0.0, 0.0, 0.3787], ["Ga", 0.1667, 0.3333, 0.3787], ["Ga", 0.3333, 0.6667, 0.3787], ["Ga", 0.3333, 0.1667, 0.3787], ["Ga", 0.5, 0.5, 0.3787], ["Ga", 0.6667, 0.8333, 0.3787], ["Ga", 0.5, 0.0, 0.3787], ["Ga", 0.6667, 0.3333, 0.3787], ["Ga", 0.8333, 0.6667, 0.3787], ["Ga", 0.8333, 0.1667, 0.3787], ["N", 0.1667, 0.6667, 0.365], ["N", 0.3333, 1.0, 0.365], ["N", 0.1667, 0.1667, 0.365], ["N", 0.3333, 0.5, 0.365], ["N", 0.5, 0.8333, 0.365], ["N", 0.5, 0.3333, 0.365], ["N", 0.6667, 0.6667, 0.365], ["N", 0.8333, 1.0, 0.365], ["N", 0.6667, 0.1667, 0.365], ["N", 0.8333, 0.5, 0.365], ["N", 0.0, 0.8333, 0.365], ["N", 1.0, 0.3333, 0.365], ["H", 0.3333, 1.0, 0.3431], ["H", 0.1667, 0.1667, 0.3431], ["H", 0.3333, 0.5, 0.3431], ["H", 0.5, 0.8333, 0.3431], ["H", 0.6667, 0.6667, 0.3431], ["H", 0.6667, 0.1667, 0.3431], ["H", 0.8333, 0.5, 0.3431], ["H", 0.0, 0.8333, 0.3431], ["H", 1.0, 0.3333, 0.3431], ["Ga", 0.9937, 0.4963, 0.0003], ["Ga", 0.1808, 0.8238, 0.9998], ["Ga", 0.015, 0.0016, 0.9995], ["Ga", 0.1655, 0.3332, 0.9985], ["Ga", 0.3282, 0.6745, 0.0006], ["Ga", 0.3374, 0.1694, 0.0023], ["Ga", 0.4984, 0.5048, 0.9999], ["Ga", 0.6736, 0.8352, 0.0007], ["Ga", 0.5022, 0.0013, 0.9989], ["Ga", 0.6685, 0.3317, 0.0012], ["Ga", 0.8311, 0.6616, 0.0012], ["Ga", 0.8391, 0.1637, 0.0006], ["N", 0.1566, 0.6544, 0.0163], ["N", 0.3357, 0.9991, 0.0137], ["N", 0.1714, 0.1704, 0.0146], ["N", 0.3292, 0.5042, 0.0129], ["N", 0.5049, 0.8357, 0.0129], ["N", 0.5043, 0.3382, 0.0132], ["N", 0.6682, 0.6674, 0.0142], ["N", 0.8445, 0.9984, 0.0135], ["N", 0.6689, 0.1648, 0.0135], ["N", 0.8306, 0.4965, 0.0152], ["N", 0.0077, 0.8285, 0.011], ["N", 0.9993, 0.3337, 0.0135], ["Ga", 0.165, 0.6647, 0.0568], ["Ga", 0.3337, 0.9995, 0.0557], ["Ga", 0.1668, 0.1676, 0.0559], ["Ga", 0.3319, 0.5003, 0.055], ["Ga", 0.5008, 0.8338, 0.0553], ["Ga", 0.5011, 0.3347, 0.0557], ["Ga", 0.6666, 0.6666, 0.0558], ["Ga", 0.8352, 0.9999, 0.0555], ["Ga", 0.6669, 0.1662, 0.0555], ["Ga", 0.8336, 0.4994, 0.0564], ["Ga", 0.0014, 0.8328, 0.0548], ["Ga", 0.0005, 0.3341, 0.0554], ["N", 0.0, 0.5, 0.0694], ["N", 0.1667, 0.8333, 0.0694], ["N", 0.0, 0.0, 0.0694], ["N", 0.1667, 0.3333, 0.0694], ["N", 0.3333, 0.6667, 0.0694], ["N", 0.3333, 0.1667, 0.0694], ["N", 0.5, 0.5, 0.0694], ["N", 0.6667, 0.8333, 0.0694], ["N", 0.5, 0.0, 0.0694], ["N", 0.6667, 0.3333, 0.0694], ["N", 0.8333, 0.6667, 0.0694], ["N", 0.8333, 0.1667, 0.0694], ["Ga", 0.0, 0.5, 0.1113], ["Ga", 0.1667, 0.8333, 0.1113], ["Ga", 0.0, 0.0, 0.1113], ["Ga", 0.1667, 0.3333, 0.1113], ["Ga", 0.3333, 0.6667, 0.1113], ["Ga", 0.3333, 0.1667, 0.1113], ["Ga", 0.5, 0.5, 0.1113], ["Ga", 0.6667, 0.8333, 0.1113], ["Ga", 0.5, 0.0, 0.1113], ["Ga", 0.6667, 0.3333, 0.1113], ["Ga", 0.8333, 0.6667, 0.1113], ["Ga", 0.8333, 0.1667, 0.1113], ["N", 0.1667, 0.6667, 0.1251], ["N", 0.3333, 1.0, 0.1251], ["N", 0.1667, 0.1667, 0.1251], ["N", 0.3333, 0.5, 0.1251], ["N", 0.5, 0.8333, 0.1251], ["N", 0.5, 0.3333, 0.1251], ["N", 0.6667, 0.6667, 0.1251], ["N", 0.8333, 1.0, 0.1251], ["N", 0.6667, 0.1667, 0.1251], ["N", 0.8333, 0.5, 0.1251], ["N", 0.0, 0.8333, 0.1251], ["N", 1.0, 0.3333, 0.1251], ["Ga", 0.1667, 0.6667, 0.167], ["Ga", 0.3333, 1.0, 0.167], ["Ga", 0.1667, 0.1667, 0.167], ["Ga", 0.3333, 0.5, 0.167], ["Ga", 0.5, 0.8333, 0.167], ["Ga", 0.5, 0.3333, 0.167], ["Ga", 0.6667, 0.6667, 0.167], ["Ga", 0.8333, 1.0, 0.167], ["Ga", 0.6667, 0.1667, 0.167], ["Ga", 0.8333, 0.5, 0.167], ["Ga", 0.0, 0.8333, 0.167], ["Ga", 1.0, 0.3333, 0.167], ["N", 0.0, 0.5, 0.1807], ["N", 0.1667, 0.8333, 0.1807], ["N", 0.0, 0.0, 0.1807], ["N", 0.1667, 0.3333, 0.1807], ["N", 0.3333, 0.6667, 0.1807], ["N", 0.3333, 0.1667, 0.1807], ["N", 0.5, 0.5, 0.1807], ["N", 0.6667, 0.8333, 0.1807], ["N", 0.5, 0.0, 0.1807], ["N", 0.6667, 0.3333, 0.1807], ["N", 0.8333, 0.6667, 0.1807], ["N", 0.8333, 0.1667, 0.1807], ["Ga", 0.0, 0.5, 0.2227], ["Ga", 0.1667, 0.8333, 0.2227], ["Ga", 0.0, 0.0, 0.2227], ["Ga", 0.1667, 0.3333, 0.2227], ["Ga", 0.3333, 0.6667, 0.2227], ["Ga", 0.3333, 0.1667, 0.2227], ["Ga", 0.5, 0.5, 0.2227], ["Ga", 0.6667, 0.8333, 0.2227], ["Ga", 0.5, 0.0, 0.2227], ["Ga", 0.6667, 0.3333, 0.2227], ["Ga", 0.8333, 0.6667, 0.2227], ["Ga", 0.8333, 0.1667, 0.2227], ["N", 0.1667, 0.6667, 0.2364], ["N", 0.3333, 1.0, 0.2364], ["N", 0.1667, 0.1667, 0.2364], ["N", 0.3333, 0.5, 0.2364], ["N", 0.5, 0.8333, 0.2364], ["N", 0.5, 0.3333, 0.2364], ["N", 0.6667, 0.6667, 0.2364], ["N", 0.8333, 1.0, 0.2364], ["N", 0.6667, 0.1667, 0.2364], ["N", 0.8333, 0.5, 0.2364], ["N", 0.0, 0.8333, 0.2364], ["N", 1.0, 0.3333, 0.2364], ["H", 0.3333, 1.0, 0.2583], ["H", 0.1667, 0.1667, 0.2583], ["H", 0.3333, 0.5, 0.2583], ["H", 0.5, 0.8333, 0.2583], ["H", 0.6667, 0.6667, 0.2583], ["H", 0.6667, 0.1667, 0.2583], ["H", 0.8333, 0.5, 0.2583], ["H", 0.0, 0.8333, 0.2583], ["H", 1.0, 0.3333, 0.2583], ["Hf", 0.0416, 0.4928, 0.8228], ["P", 0.8303, 0.115, 0.8239], ["O", 0.7178, 0.5903, 0.8606], ["O", 0.2939, 0.7794, 0.6935], ["O", 0.9811, 0.1955, 0.6887], ["O", 0.2112, 0.1562, 0.9194], ["O", 0.2313, 0.7609, 0.881], ["O", 0.6146, 0.9102, 0.6986], ["O", 0.9656, 0.5231, 0.9601], ["O", 0.732, 0.5447, 0.6949], ["O", 0.8076, 0.5032, 0.9166], ["Hf", 0.0264, 0.1833, 0.9289], ["O", 0.877, 0.8486, 0.8614], ["P", 0.0171, 0.7815, 0.8104], ["O", 0.316, 0.1334, 0.6385], ["O", 0.346, 0.1693, 0.9629], ["P", 0.3753, 0.8738, 0.8689], ["O", 0.8455, 0.8582, 0.6836], ["O", 0.4065, 0.9977, 0.6649], ["O", 0.3668, 0.6895, 0.9197], ["O", 0.9381, 0.5061, 0.784], ["O", 0.0784, 0.0192, 0.9603], ["Hf", 0.3314, 0.1117, 0.8358], ["O", 0.9195, 0.2782, 0.8266], ["O", 0.789, 0.6043, 0.9629], ["P", 0.4322, 0.1097, 0.7655], ["O", 0.8993, 0.2525, 0.9138], ["Hf", 0.8542, 0.2787, 0.8727], ["O", 0.4688, 0.7752, 0.7402], ["O", 0.2391, 0.5992, 0.8337], ["O", 0.1258, 0.6396, 0.7458], ["O", 0.7651, 0.0819, 0.8544], ["P", 0.9953, 0.6167, 0.7614], ["O", 0.3838, 0.5174, 0.7937], ["O", 0.9953, 0.6831, 0.691], ["P", 0.8672, 0.558, 0.7047], ["O", 0.8697, 0.9715, 0.9227], ["O", 0.2365, 0.9447, 0.9356], ["Hf", 0.0432, 0.0478, 0.8544], ["O", 0.2527, 0.4271, 0.9076], ["O", 0.6278, 0.2697, 0.6371], ["O", 0.1318, 0.3032, 0.9607], ["O", 0.0805, 0.0726, 0.7252], ["O", 0.2189, 0.2731, 0.7752], ["O", 0.7111, 0.3433, 0.9596], ["O", 0.057, 0.6888, 0.8264], ["Hf", 0.3799, 0.8711, 0.9327], ["O", 0.8826, 0.4299, 0.7017], ["O", 0.6755, 0.24, 0.898], ["O", 0.1484, 0.5083, 0.6873], ["O", 0.1976, 0.0253, 0.8687], ["P", 0.6193, 0.8303, 0.7256], ["O", 0.1436, 0.3611, 0.641], ["Hf", 0.7048, 0.1618, 0.9352], ["O", 0.7093, 0.9384, 0.7482], ["P", 0.8237, 0.5, 0.9485], ["P", 0.7157, 0.8752, 0.9296], ["O", 0.596, 0.0239, 0.6359], ["O", 0.9278, 0.0573, 0.8197], ["O", 0.4768, 0.498, 0.6432], ["P", 0.6835, 0.1769, 0.6484], ["O", 0.0262, 0.7596, 0.7766], ["O", 0.4945, 0.4199, 0.9037], ["O", 0.372, 0.9504, 0.7629], ["Hf", 0.6888, 0.6869, 0.6712], ["O", 0.4736, 0.5238, 0.9625], ["O", 0.6453, 0.7133, 0.7187], ["O", 0.7932, 0.3987, 0.8539], ["O", 0.3127, 0.7003, 0.6399], ["O", 0.8397, 0.1497, 0.9617], ["O", 0.8556, 0.7228, 0.8153], ["O", 0.1767, 0.8607, 0.6405], ["O", 0.2882, 0.778, 0.9714], ["O", 0.2261, 0.2239, 0.8383], ["O", 0.3778, 0.9533, 0.8421], ["O", 0.4467, 0.7847, 0.8627], ["Hf", 0.2482, 0.2326, 0.7334], ["O", 0.7912, 0.6625, 0.6401], ["Hf", 0.3039, 0.3121, 0.8788], ["O", 0.4218, 0.6423, 0.6877], ["O", 0.1008, 0.9349, 0.8166], ["Hf", 0.2503, 0.5789, 0.8797], ["Hf", 0.4748, 0.8425, 0.6668], ["O", 0.8336, 0.2279, 0.6344], ["P", 0.248, 0.423, 0.7777], ["O", 0.9996, 0.5123, 0.6414], ["Hf", 0.1373, 0.6767, 0.6646], ["Hf", 0.9558, 0.3361, 0.6725], ["P", 0.2214, 0.0703, 0.9441], ["Hf", 0.2825, 0.635, 0.7213], ["O", 0.4444, 0.9749, 0.894], ["O", 0.267, 0.4653, 0.7447], ["O", 0.1268, 0.4339, 0.7897], ["P", 0.7724, 0.7245, 0.8442], ["O", 0.3884, 0.1726, 0.741], ["O", 0.654, 0.7375, 0.8314], ["O", 0.691, 0.8356, 0.9616], ["O", 0.6119, 0.793, 0.6436], ["O", 0.6472, 0.7371, 0.9131], ["O", 0.7246, 0.075, 0.8004], ["O", 0.0186, 0.0424, 0.6407], ["Hf", 0.4587, 0.5603, 0.9238], ["Hf", 0.5657, 0.9606, 0.7728], ["O", 0.4682, 0.2718, 0.86], ["O", 0.7216, 0.1938, 0.6793], ["Hf", 0.6536, 0.4023, 0.8811], ["O", 0.0657, 0.1902, 0.8831], ["O", 0.3777, 0.5094, 0.8613], ["P", 0.2786, 0.008, 0.6578], ["O", 0.5897, 0.1614, 0.7657], ["O", 0.8799, 0.5927, 0.7388], ["O", 0.2971, 0.325, 0.6954], ["O", 0.5206, 0.0328, 0.9588], ["O", 0.6366, 0.9556, 0.9221], ["Hf", 0.445, 0.6641, 0.8257], ["O", 0.0492, 0.4537, 0.8683], ["Hf", 0.0143, 0.0347, 0.683], ["O", 0.3874, 0.1459, 0.794], ["O", 0.4759, 0.8142, 0.8005], ["O", 0.1923, 0.0063, 0.6827], ["Hf", 0.3111, 0.4563, 0.667]]}, "structure_after_r2scan": {"lattice_angstrom": [[9.567, 5.524, 0.0], [-9.567, 5.524, 0.0], [0.0, 0.0, 46.653]], "sites_fractional": [["Ga", 0.9959, 0.4979, 0.6017], ["Ga", 0.1663, 0.8373, 0.5994], ["Ga", 0.0009, 0.0038, 0.6039], ["Ga", 0.1623, 0.3341, 0.6023], ["Ga", 0.3292, 0.6684, 0.601], ["Ga", 0.3317, 0.1663, 0.6002], ["Ga", 0.4986, 0.5024, 0.6035], ["Ga", 0.6608, 0.8281, 0.6048], ["Ga", 0.5079, 0.0027, 0.5977], ["Ga", 0.663, 0.3316, 0.5994], ["Ga", 0.8283, 0.6672, 0.6029], ["Ga", 0.8358, 0.1691, 0.5967], ["N", 0.1619, 0.6674, 0.5877], ["N", 0.3375, 0.0008, 0.5871], ["N", 0.1669, 0.17, 0.5877], ["N", 0.3313, 0.502, 0.5886], ["N", 0.4988, 0.8315, 0.5875], ["N", 0.4975, 0.3353, 0.5882], ["N", 0.6623, 0.6666, 0.5879], ["N", 0.8288, 0.9959, 0.5891], ["N", 0.6683, 0.1695, 0.5845], ["N", 0.8305, 0.5002, 0.5884], ["N", 0.998, 0.835, 0.5885], ["N", 0.0015, 0.3372, 0.5862], ["Ga", 0.166, 0.6664, 0.5458], ["Ga", 0.3339, 0.0002, 0.5452], ["Ga", 0.166, 0.1673, 0.5462], ["Ga", 0.3333, 0.4999, 0.5466], ["Ga", 0.5006, 0.8322, 0.5458], ["Ga", 0.4995, 0.3345, 0.546], ["Ga", 0.6657, 0.6667, 0.5465], ["Ga", 0.8323, 0.9974, 0.5465], ["Ga", 0.6669, 0.1674, 0.5439], ["Ga", 0.8335, 0.5008, 0.5462], ["Ga", 0.9987, 0.8335, 0.5464], ["Ga", 0.0016, 0.335, 0.5451], ["N", 0.0, 0.5, 0.532], ["N", 0.1667, 0.8333, 0.532], ["N", 0.0, 0.0, 0.532], ["N", 0.1667, 0.3333, 0.532], ["N", 0.3333, 0.6667, 0.532], ["N", 0.3333, 0.1667, 0.532], ["N", 0.5, 0.5, 0.532], ["N", 0.6667, 0.8333, 0.532], ["N", 0.5, 0.0, 0.532], ["N", 0.6667, 0.3333, 0.532], ["N", 0.8333, 0.6667, 0.532], ["N", 0.8333, 0.1667, 0.532], ["Ga", 0.0, 0.5, 0.4901], ["Ga", 0.1667, 0.8333, 0.4901], ["Ga", 0.0, 0.0, 0.4901], ["Ga", 0.1667, 0.3333, 0.4901], ["Ga", 0.3333, 0.6667, 0.4901], ["Ga", 0.3333, 0.1667, 0.4901], ["Ga", 0.5, 0.5, 0.4901], ["Ga", 0.6667, 0.8333, 0.4901], ["Ga", 0.5, 0.0, 0.4901], ["Ga", 0.6667, 0.3333, 0.4901], ["Ga", 0.8333, 0.6667, 0.4901], ["Ga", 0.8333, 0.1667, 0.4901], ["N", 0.1667, 0.6667, 0.4764], ["N", 0.3333, 1.0, 0.4764], ["N", 0.1667, 0.1667, 0.4764], ["N", 0.3333, 0.5, 0.4764], ["N", 0.5, 0.8333, 0.4764], ["N", 0.5, 0.3333, 0.4764], ["N", 0.6667, 0.6667, 0.4764], ["N", 0.8333, 1.0, 0.4764], ["N", 0.6667, 0.1667, 0.4764], ["N", 0.8333, 0.5, 0.4764], ["N", 0.0, 0.8333, 0.4764], ["N", 1.0, 0.3333, 0.4764], ["Ga", 0.1667, 0.6667, 0.4344], ["Ga", 0.3333, 1.0, 0.4344], ["Ga", 0.1667, 0.1667, 0.4344], ["Ga", 0.3333, 0.5, 0.4344], ["Ga", 0.5, 0.8333, 0.4344], ["Ga", 0.5, 0.3333, 0.4344], ["Ga", 0.6667, 0.6667, 0.4344], ["Ga", 0.8333, 1.0, 0.4344], ["Ga", 0.6667, 0.1667, 0.4344], ["Ga", 0.8333, 0.5, 0.4344], ["Ga", 0.0, 0.8333, 0.4344], ["Ga", 1.0, 0.3333, 0.4344], ["N", 0.0, 0.5, 0.4207], ["N", 0.1667, 0.8333, 0.4207], ["N", 0.0, 0.0, 0.4207], ["N", 0.1667, 0.3333, 0.4207], ["N", 0.3333, 0.6667, 0.4207], ["N", 0.3333, 0.1667, 0.4207], ["N", 0.5, 0.5, 0.4207], ["N", 0.6667, 0.8333, 0.4207], ["N", 0.5, 0.0, 0.4207], ["N", 0.6667, 0.3333, 0.4207], ["N", 0.8333, 0.6667, 0.4207], ["N", 0.8333, 0.1667, 0.4207], ["Ga", 0.0, 0.5, 0.3787], ["Ga", 0.1667, 0.8333, 0.3787], ["Ga", 0.0, 0.0, 0.3787], ["Ga", 0.1667, 0.3333, 0.3787], ["Ga", 0.3333, 0.6667, 0.3787], ["Ga", 0.3333, 0.1667, 0.3787], ["Ga", 0.5, 0.5, 0.3787], ["Ga", 0.6667, 0.8333, 0.3787], ["Ga", 0.5, 0.0, 0.3787], ["Ga", 0.6667, 0.3333, 0.3787], ["Ga", 0.8333, 0.6667, 0.3787], ["Ga", 0.8333, 0.1667, 0.3787], ["N", 0.1667, 0.6667, 0.365], ["N", 0.3333, 1.0, 0.365], ["N", 0.1667, 0.1667, 0.365], ["N", 0.3333, 0.5, 0.365], ["N", 0.5, 0.8333, 0.365], ["N", 0.5, 0.3333, 0.365], ["N", 0.6667, 0.6667, 0.365], ["N", 0.8333, 1.0, 0.365], ["N", 0.6667, 0.1667, 0.365], ["N", 0.8333, 0.5, 0.365], ["N", 0.0, 0.8333, 0.365], ["N", 1.0, 0.3333, 0.365], ["H", 0.3333, 1.0, 0.3431], ["H", 0.1667, 0.1667, 0.3431], ["H", 0.3333, 0.5, 0.3431], ["H", 0.5, 0.8333, 0.3431], ["H", 0.6667, 0.6667, 0.3431], ["H", 0.6667, 0.1667, 0.3431], ["H", 0.8333, 0.5, 0.3431], ["H", 0.0, 0.8333, 0.3431], ["H", 1.0, 0.3333, 0.3431], ["Ga", 0.9949, 0.4973, 0.0005], ["Ga", 0.1813, 0.824, 0.9994], ["Ga", 0.0139, 0.0019, 0.9995], ["Ga", 0.1654, 0.3335, 0.9987], ["Ga", 0.3288, 0.6738, 0.0003], ["Ga", 0.3367, 0.1692, 0.0025], ["Ga", 0.4982, 0.5053, 0.9993], ["Ga", 0.6737, 0.8354, 0.0006], ["Ga", 0.5021, 0.0018, 0.9989], ["Ga", 0.6692, 0.3323, 0.0013], ["Ga", 0.8312, 0.6618, 0.0009], ["Ga", 0.8394, 0.1641, 0.0007], ["N", 0.1578, 0.6554, 0.0163], ["N", 0.3356, 0.9991, 0.0138], ["N", 0.1709, 0.1701, 0.0148], ["N", 0.3298, 0.5041, 0.013], ["N", 0.5055, 0.836, 0.0129], ["N", 0.5044, 0.3387, 0.013], ["N", 0.6684, 0.6673, 0.014], ["N", 0.8443, 0.9987, 0.0137], ["N", 0.6695, 0.1656, 0.0136], ["N", 0.8314, 0.4973, 0.0153], ["N", 0.0077, 0.8289, 0.0109], ["N", 0.9994, 0.3343, 0.0138], ["Ga", 0.1651, 0.6648, 0.0568], ["Ga", 0.3336, 0.9994, 0.0557], ["Ga", 0.1666, 0.1676, 0.0559], ["Ga", 0.3319, 0.5004, 0.0549], ["Ga", 0.5008, 0.8338, 0.0552], ["Ga", 0.5012, 0.335, 0.0555], ["Ga", 0.6665, 0.6666, 0.0556], ["Ga", 0.8352, 1.0, 0.0555], ["Ga", 0.667, 0.1663, 0.0555], ["Ga", 0.8337, 0.4996, 0.0563], ["Ga", 0.0015, 0.8328, 0.0546], ["Ga", 0.0004, 0.3342, 0.0554], ["N", 0.0, 0.5, 0.0694], ["N", 0.1667, 0.8333, 0.0694], ["N", 0.0, 0.0, 0.0694], ["N", 0.1667, 0.3333, 0.0694], ["N", 0.3333, 0.6667, 0.0694], ["N", 0.3333, 0.1667, 0.0694], ["N", 0.5, 0.5, 0.0694], ["N", 0.6667, 0.8333, 0.0694], ["N", 0.5, 0.0, 0.0694], ["N", 0.6667, 0.3333, 0.0694], ["N", 0.8333, 0.6667, 0.0694], ["N", 0.8333, 0.1667, 0.0694], ["Ga", 0.0, 0.5, 0.1113], ["Ga", 0.1667, 0.8333, 0.1113], ["Ga", 0.0, 0.0, 0.1113], ["Ga", 0.1667, 0.3333, 0.1113], ["Ga", 0.3333, 0.6667, 0.1113], ["Ga", 0.3333, 0.1667, 0.1113], ["Ga", 0.5, 0.5, 0.1113], ["Ga", 0.6667, 0.8333, 0.1113], ["Ga", 0.5, 0.0, 0.1113], ["Ga", 0.6667, 0.3333, 0.1113], ["Ga", 0.8333, 0.6667, 0.1113], ["Ga", 0.8333, 0.1667, 0.1113], ["N", 0.1667, 0.6667, 0.1251], ["N", 0.3333, 1.0, 0.1251], ["N", 0.1667, 0.1667, 0.1251], ["N", 0.3333, 0.5, 0.1251], ["N", 0.5, 0.8333, 0.1251], ["N", 0.5, 0.3333, 0.1251], ["N", 0.6667, 0.6667, 0.1251], ["N", 0.8333, 1.0, 0.1251], ["N", 0.6667, 0.1667, 0.1251], ["N", 0.8333, 0.5, 0.1251], ["N", 0.0, 0.8333, 0.1251], ["N", 1.0, 0.3333, 0.1251], ["Ga", 0.1667, 0.6667, 0.167], ["Ga", 0.3333, 1.0, 0.167], ["Ga", 0.1667, 0.1667, 0.167], ["Ga", 0.3333, 0.5, 0.167], ["Ga", 0.5, 0.8333, 0.167], ["Ga", 0.5, 0.3333, 0.167], ["Ga", 0.6667, 0.6667, 0.167], ["Ga", 0.8333, 1.0, 0.167], ["Ga", 0.6667, 0.1667, 0.167], ["Ga", 0.8333, 0.5, 0.167], ["Ga", 0.0, 0.8333, 0.167], ["Ga", 1.0, 0.3333, 0.167], ["N", 0.0, 0.5, 0.1807], ["N", 0.1667, 0.8333, 0.1807], ["N", 0.0, 0.0, 0.1807], ["N", 0.1667, 0.3333, 0.1807], ["N", 0.3333, 0.6667, 0.1807], ["N", 0.3333, 0.1667, 0.1807], ["N", 0.5, 0.5, 0.1807], ["N", 0.6667, 0.8333, 0.1807], ["N", 0.5, 0.0, 0.1807], ["N", 0.6667, 0.3333, 0.1807], ["N", 0.8333, 0.6667, 0.1807], ["N", 0.8333, 0.1667, 0.1807], ["Ga", 0.0, 0.5, 0.2227], ["Ga", 0.1667, 0.8333, 0.2227], ["Ga", 0.0, 0.0, 0.2227], ["Ga", 0.1667, 0.3333, 0.2227], ["Ga", 0.3333, 0.6667, 0.2227], ["Ga", 0.3333, 0.1667, 0.2227], ["Ga", 0.5, 0.5, 0.2227], ["Ga", 0.6667, 0.8333, 0.2227], ["Ga", 0.5, 0.0, 0.2227], ["Ga", 0.6667, 0.3333, 0.2227], ["Ga", 0.8333, 0.6667, 0.2227], ["Ga", 0.8333, 0.1667, 0.2227], ["N", 0.1667, 0.6667, 0.2364], ["N", 0.3333, 1.0, 0.2364], ["N", 0.1667, 0.1667, 0.2364], ["N", 0.3333, 0.5, 0.2364], ["N", 0.5, 0.8333, 0.2364], ["N", 0.5, 0.3333, 0.2364], ["N", 0.6667, 0.6667, 0.2364], ["N", 0.8333, 1.0, 0.2364], ["N", 0.6667, 0.1667, 0.2364], ["N", 0.8333, 0.5, 0.2364], ["N", 0.0, 0.8333, 0.2364], ["N", 1.0, 0.3333, 0.2364], ["H", 0.3333, 1.0, 0.2583], ["H", 0.1667, 0.1667, 0.2583], ["H", 0.3333, 0.5, 0.2583], ["H", 0.5, 0.8333, 0.2583], ["H", 0.6667, 0.6667, 0.2583], ["H", 0.6667, 0.1667, 0.2583], ["H", 0.8333, 0.5, 0.2583], ["H", 0.0, 0.8333, 0.2583], ["H", 1.0, 0.3333, 0.2583], ["Hf", 0.0424, 0.4845, 0.8225], ["P", 0.8293, 0.1074, 0.8244], ["O", 0.7185, 0.5873, 0.8624], ["O", 0.2969, 0.7734, 0.6941], ["O", 0.9806, 0.1895, 0.6883], ["O", 0.2089, 0.1557, 0.9197], ["O", 0.2212, 0.7532, 0.8808], ["O", 0.6174, 0.9023, 0.6995], ["O", 0.9673, 0.5217, 0.9605], ["O", 0.737, 0.542, 0.6953], ["O", 0.8099, 0.4979, 0.9168], ["Hf", 0.0266, 0.1877, 0.929], ["O", 0.8788, 0.8452, 0.8625], ["P", 0.0183, 0.775, 0.8116], ["O", 0.3204, 0.1292, 0.6389], ["O", 0.3416, 0.1715, 0.9633], ["P", 0.3643, 0.8676, 0.8688], ["O", 0.8492, 0.8534, 0.6849], ["O", 0.4089, 0.9934, 0.666], ["O", 0.3641, 0.6866, 0.9197], ["O", 0.9416, 0.5008, 0.784], ["O", 0.0743, 0.0204, 0.9603], ["Hf", 0.3306, 0.1136, 0.835], ["O", 0.9136, 0.2707, 0.8265], ["O", 0.7911, 0.6034, 0.9628], ["P", 0.4379, 0.1045, 0.7653], ["O", 0.8974, 0.2545, 0.9143], ["Hf", 0.8509, 0.2732, 0.8728], ["O", 0.4696, 0.7673, 0.7407], ["O", 0.2379, 0.5881, 0.8343], ["O", 0.1301, 0.6373, 0.7465], ["O", 0.7684, 0.0742, 0.8553], ["P", 0.999, 0.6138, 0.7619], ["O", 0.3863, 0.5126, 0.7951], ["O", 0.0006, 0.6782, 0.6916], ["P", 0.8714, 0.5543, 0.7053], ["O", 0.8657, 0.975, 0.9215], ["O", 0.2345, 0.9445, 0.937], ["Hf", 0.0406, 0.0455, 0.8551], ["O", 0.2458, 0.419, 0.9083], ["O", 0.633, 0.2694, 0.6376], ["O", 0.1319, 0.3058, 0.9612], ["O", 0.0879, 0.0748, 0.7255], ["O", 0.2287, 0.2685, 0.776], ["O", 0.7125, 0.3423, 0.9602], ["O", 0.0592, 0.6814, 0.8268], ["Hf", 0.3816, 0.8697, 0.9327], ["O", 0.8846, 0.4248, 0.7023], ["O", 0.67, 0.233, 0.8984], ["O", 0.1503, 0.5027, 0.6876], ["O", 0.2039, 0.0409, 0.8703], ["P", 0.6206, 0.8208, 0.7264], ["O", 0.1454, 0.3583, 0.6409], ["Hf", 0.704, 0.1624, 0.9357], ["O", 0.7105, 0.9266, 0.7493], ["P", 0.8259, 0.4986, 0.9487], ["P", 0.7144, 0.8749, 0.9297], ["O", 0.5955, 0.021, 0.6359], ["O", 0.9294, 0.0536, 0.8195], ["O", 0.4783, 0.4951, 0.6429], ["P", 0.6844, 0.1732, 0.6487], ["O", 0.0271, 0.7549, 0.7776], ["O", 0.4903, 0.4105, 0.9047], ["O", 0.3734, 0.9445, 0.7631], ["Hf", 0.693, 0.6838, 0.6719], ["O", 0.4733, 0.5318, 0.9622], ["O", 0.6448, 0.7031, 0.7194], ["O", 0.7871, 0.3905, 0.8541], ["O", 0.3175, 0.6972, 0.6403], ["O", 0.8402, 0.1496, 0.962], ["O", 0.8568, 0.7155, 0.817], ["O", 0.1819, 0.8569, 0.6407], ["O", 0.289, 0.7766, 0.9713], ["O", 0.2236, 0.2223, 0.838], ["O", 0.3658, 0.9484, 0.8424], ["O", 0.4393, 0.7822, 0.8627], ["Hf", 0.2565, 0.2325, 0.7338], ["O", 0.7948, 0.6609, 0.6405], ["Hf", 0.3001, 0.3022, 0.8795], ["O", 0.424, 0.6372, 0.688], ["O", 0.1011, 0.9283, 0.8182], ["Hf", 0.2443, 0.5726, 0.8802], ["Hf", 0.4798, 0.8398, 0.6675], ["O", 0.8347, 0.2223, 0.635], ["P", 0.2529, 0.4163, 0.7786], ["O", 0.0026, 0.5096, 0.6415], ["Hf", 0.1419, 0.6725, 0.665], ["Hf", 0.9571, 0.3315, 0.6728], ["P", 0.218, 0.0698, 0.9445], ["Hf", 0.2837, 0.6281, 0.7219], ["O", 0.4339, 0.9691, 0.894], ["O", 0.2722, 0.4601, 0.7455], ["O", 0.1282, 0.4228, 0.7901], ["P", 0.7736, 0.7201, 0.8455], ["O", 0.3937, 0.168, 0.741], ["O", 0.6553, 0.7332, 0.8327], ["O", 0.7002, 0.8388, 0.9618], ["O", 0.6167, 0.7923, 0.644], ["O", 0.6448, 0.7363, 0.9135], ["O", 0.719, 0.0621, 0.8018], ["O", 0.02, 0.0346, 0.6412], ["Hf", 0.456, 0.5561, 0.9228], ["Hf", 0.5654, 0.9506, 0.7732], ["O", 0.4688, 0.2715, 0.8592], ["O", 0.7188, 0.1857, 0.6797], ["Hf", 0.6496, 0.3951, 0.8812], ["O", 0.0612, 0.1884, 0.8832], ["O", 0.3809, 0.51, 0.8638], ["P", 0.2818, 0.0037, 0.6582], ["O", 0.5945, 0.1536, 0.7651], ["O", 0.8838, 0.5898, 0.7393], ["O", 0.2997, 0.3221, 0.6952], ["O", 0.5188, 0.0345, 0.9593], ["O", 0.6291, 0.9515, 0.9237], ["Hf", 0.4456, 0.6598, 0.827], ["O", 0.0445, 0.4467, 0.8682], ["Hf", 0.0177, 0.0304, 0.6837], ["O", 0.3969, 0.1431, 0.794], ["O", 0.4724, 0.8061, 0.8011], ["O", 0.1946, 0.0014, 0.683], ["Hf", 0.3136, 0.4531, 0.6669]]}, "definitions": "The barrier for holes is the channel's valence edge less the insulator's, and that for electrons is the insulator's conduction edge less the channel's. By our own rule, the glass's valence edge passes over one filled level for every 20 anions, which in oxides usually puts it 0.2 to 0.7 eV under the highest, and with nitrogen can put it further. Its conduction edge passes over up to as many empty levels that are spread over fewer than ten atoms.", "run_times": ["r²SCAN and HSE06 on the channel's crystal (4 atoms): 11 s on 16 vCPUs (Intel Xeon).", "melt, quench and vibrations of the glass with PET-MAD, 6 runs (96 atoms): 1,953 to 2,842 s each on 4 vCPUs (AMD EPYC).", "r²SCAN relaxation of the glass in the DFT code, 6 runs (96 atoms): 174 to 412 s each on 16 vCPUs (AMD EPYC, Intel Xeon).", "levels of the glass in the DFT code, once with HSE06 and twice with dielectric-dependent PBE0, 6 runs (96 atoms): 383 to 641 s each on 16 vCPUs (AMD EPYC, Intel Xeon).", "melt and quench of the insulator on the channel with PET-MAD, 10 runs (289 atoms): 849 to 1,989 s each on 16 vCPUs (AMD EPYC, Intel Xeon).", "r²SCAN relaxation of the stack in the DFT code, 10 runs (379 atoms): 580 to 1,267 s each on 16 vCPUs (Intel Xeon)."]}